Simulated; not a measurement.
{"formula": "MgVGe", "space_group": "P4/nmm", "property": "magnetic ground state among collinear orders", "method": {"name": "r²SCAN", "program": "dft", "known_error": "On metals of V to Ni other than oxides and halides in our tests, it told rightly whether a magnet has a net moment or is an antiferromagnet in 82 of 96, made strong magnets' net moments 14% too large on average, and gave moments to 13 of 22 that have no magnetic order. Its competing phases and elements may have used any of our builds. Put on one zero, their energies agreed within 0.13 meV per atom in nine of ten, but about one magnetic run in fifty ended in another state."}, "notes": ["The moments are spins alone, and a site's is that within a sphere whose radius is about 0.4 of its atom's shortest bond.", "Plain r²SCAN's moments in the antiferromagnetic metals that we tested were about right where the measured ones are large, but 1 to 2 μB too high where those are about 2 μB or less. Plain r²SCAN also gives moments, small or large, to many metals that have no magnetic order."], "caution": "Some of these results are doubtful; see the notes after them.", "structure": {"origin_choice": 2, "cell": {"a": 3.884, "c": 6.761}, "sites": [["Mg", "2c", 0.25, 0.25, 0.3415], ["V", "2a", 0.75, 0.25, 0], ["Ge", "2c", 0.25, 0.25, 0.7495]], "relaxed_in": "r²SCAN", "starting_structure": "a calculated one from the Alexandria database"}, "values": {"magnetic_order": "antiferromagnetic", "kind_of_order_is_decided_in_this_method": true, "net_moment_μB_per_formula_unit": 0.0, "site_moments_μB": {"V": [1.11, -1.11]}, "list_of_orders": [{"order": "the ground state's order (spins opposed in half of the V–V pairs at 2.71 Å and none at 6.80 Å)", "energy_meV_per_magnetic_atom": -43}, {"order": "spins opposed in half of the V–V pairs at 2.71 Å and half at 6.80 Å", "energy_meV_per_magnetic_atom": -38}, {"order": "spins opposed in half of the V–V pairs at 2.71 Å and all at 6.80 Å", "energy_meV_per_magnetic_atom": -34}, {"order": "spins opposed in all of the V–V pairs at 2.71 Å and none at 6.80 Å", "energy_meV_per_magnetic_atom": -29}, {"order": "parallel spins (0.2 μB on V)", "energy_meV_per_magnetic_atom": 0}]}, "ground_state": {"method": "r²SCAN", "program": "dft", "energy_above_hull_meV_per_atom": 62}, "notes_on_the_results": {"notes": ["By their coarse meshes of k-points, the list's energies can be several meV off.", "Spins are opposed in half of the V–V pairs at 2.75 Å and in all at 3.88 Å. The spins form alternating (110) layers, 2.7 Å apart.", "This is the lowest state found from 11 collinear starts. The list's distances and energies, per V, are from rougher runs with fewer k-points, on the structure relaxed from parallel spins. With the two compared states relaxed and with the full k-points, this state lies 51 meV per V below the state without moments. The list leaves out further states, from −25 up."]}}